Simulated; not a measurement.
{"formula": "CaInVCl6", "space_group": "P312", "property": "Bader charges", "method": {"name": "r²SCAN+U+rVV10 (U = 1 eV on V), with Bader's analysis of the density", "program": "our DFT code", "known_error": "In our tests on over 100 crystals, our DFT code's and VASP's mean charges of an element differed by 0.01 e in the median, and by about 0.3 e at most, in perchlorates, where our DFT code's match a calculation with all the electrons."}, "notes": ["A Bader charge is not an oxidation state: in a salt it's usually smaller, and in an alloy it also counts how the atoms share the space.", "Our own script averages the atoms' charges, and gives any maximum of the density on a bond between two like atoms of a non-metal or metalloid to those atoms.", "The remaining notes are on the crystal's structure and ground state.", "In our tests on five chlorides and bromides, the gap in r²SCAN with a U was up to 1.5 eV too narrow.", "r²SCAN+U+rVV10 can choose the wrong magnetic order, or give one to a crystal that really has none."], "caution": "The crystal's structure or ground state is in some doubt; see the notes after the results.", "values": {"mean_charges_e": {"Ca": 1.6, "In": 0.86, "V": 1.79, "Cl": -0.71}, "mean_basin_volumes_Å3": {"Ca": 13.2, "In": 30.8, "V": 9.4, "Cl": 32.7}}, "structure": {"cell": {"a": 6.707, "c": 6.599}, "sites": [["Ca", "1a", 0, 0, 0], ["In", "1d", "1/3", "2/3", 0.5], ["V", "1e", "2/3", "1/3", 0], ["Cl", "6l", 0.3691, 0.0485, 0.7882]], "relaxed_in": "r²SCAN+U+rVV10 (U = 1 eV on V)", "starting_structure": "a calculated one from the Alexandria database"}, "ground_state": {"method": "r²SCAN+U+rVV10", "program": "our DFT code", "energy_above_hull_meV_per_atom": 115, "magnetic_order": "ferromagnetic", "kind_of_order_is_decided_in_this_method": false}, "notes_on_the_results": {"notes": ["The basins leave out 3% of the cell, where the density is under 0.001 electrons per bohr³.", "The remaining notes are on the crystal's structure and ground state.", "The magnetic order is undecided, since the lowest states are too close to rank with confidence."]}, "run_times": {"this_property": ["Our DFT code, r²SCAN+U+rVV10 single point with Bader charges (9 atoms, 150 k-points, spin-polarised): 2.0 min on 4 vCPUs (Intel Xeon)."]}}